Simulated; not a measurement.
{"material": "amorphous Al₉₀Y₁₀", "nominal_atomic_percent": {"Al": 90.0, "Y": 10.0}, "how_its_cells_were_made": "The learned potential PET-MAD-S 1.6 cooled 6 melts of about 100 atoms (starting temperature 1500 to 1600 K) at 16 to 17 K/ps, with its pressure corrected to DFT's, to 45% of their starting temperature, and then to 300 K in a few ps. VASP, in r²SCAN at one k-point, without spin, then relaxed each glass's atoms and volume at 0 K. So fast a quench leaves more disorder than a real glass has, and the composition may really crystallise or unmix.", "cells": 6, "density": {"method": "The volume that VASP's r²SCAN gave after the learned potential's quench.", "known_error": "Against 31 measured amorphous metals it was 3% high on average, and its root-mean-square error in a change was 9%.", "g_per_cm3": 3.05}, "resistivity": {"method": "Calculated by the Kubo–Greenwood formula, in r²SCAN without spin, by our plane-wave PAW DFT code, at 500 eV on a shifted 3×3×3 mesh. The formula's delta function is broadened to a half-width of 0.1 eV at 1/e of its height. The cells' conductivities are averaged over the axes and then over the cells. The structure is VASP's relaxed one, with no thermal motion, so the temperature enters only by the Fermi function. Spin–orbit coupling, localisation beyond the cell, and a real sample's impurities, voids and surfaces are left out.", "known_error": "It narrowly missed our bar on 93 measured amorphous metals with under 40% of Mn, Fe and Co. It was about 10% low on average, and the root-mean-square error of the logarithm was 26% (32% among films), against 53% for one constant. By a split made afterwards, the 71 that are based on transition metals give 21% against 28%, with 83% of clearly different pairs in the right order, where our bar is 85%. All ten that measure over 300 µΩ cm came out at 0.4 to 0.7 of that. Only one of the 93 held nitrogen, and none was a boride or phosphide of an early transition metal.", "numerical_tests": "In tests on other cells, a 4×4×4 mesh moved seven resistivities by −2 to +7%. In PBEsol, 200 atoms moved three glasses' by about 1%, and raised a better conductor's by 19%. Our own sum on VASP's matrix elements agreed within 3% in three cells, in r²SCAN and PBEsol.", "cautions": ["Some of these results are doubtful; see the notes after them."], "at_300_k_microohm_cm": 55.9, "its_standard_error_over_the_cells": 2.0, "by_cell_microohm_cm": {"1": 52.6, "2": 61.1, "3": 59.6, "4": 50.4, "5": 55.4, "6": 57.6}, "at_other_broadenings_microohm_cm": {"0.05 eV": 57.6, "0.2 eV": 57.1, "0.4 eV": 58.3}, "notes_on_the_results": {"cautions": ["In cell 4, Bragg reflections are stronger than in most of our glasses, and such partial order can lower the resistivity.", "In cells 1, 2, 3 and 4, the program found no broadening at which the conductivity is level at 300 K.", "Among the 16 checked alloys that were calculated at under 100 µΩ cm, one constant did nearly as well as this method (27% against 24%), and so good a conductor can need a larger cell."]}}, "thermal_conductivity": {"method": "The electrons' part is from the same Kubo–Greenwood sums, in r²SCAN without spin, by our plane-wave PAW DFT code. The vibrations' part is by the harmonic theory of Allen and Feldman, in r²SCAN without spin, by our plane-wave PAW DFT code. That relaxed the atoms of cells 1 and 2 again, and found the force constants by perturbation theory, at 500 eV and Γ with the levels smeared by 0.2 eV. They were interpolated to 4×4×4 wavevectors, and the theory's delta function was given a standard deviation of 0.68 to 0.69 meV. The structure is frozen at every temperature. Anharmonicity and the long free paths of sound waves are left out.", "known_error": "It failed our check on 17 totals from laboratories, with a root-mean-square error of the logarithm of 44%, against 42% for a guess from one resistivity for all. Without one paper's three Fe–Sn films, whose values are indirect, those are 27 and 39%. By a split made afterwards, the seven non-magnetic ones, all bulk glasses of Zr or Pd, give 9 and 15%, but are too few to judge by. The electrons' part has the resistivity's error. In five non-magnetic glasses the vibrations' part was 0.4 to 0.8 of what the measured total leaves after the Wiedemann–Franz law. Only room temperature was compared.", "cautions": ["Some of these results are doubtful; see the notes after them."], "total_at_300_k_w_per_m_k": 13.7, "electrons_part_at_300_k_w_per_m_k": 12.9, "their_lorenz_number_v2_per_k2": 2.41e-08, "vibrations_part_at_300_k_w_per_m_k": 0.78, "total_by_temperature_w_per_m_k": {"100 K": 4.92, "150 K": 7.24, "200 K": 9.45, "250 K": 11.6, "300 K": 13.7, "400 K": 17.9, "500 K": 22.0, "600 K": 26.2}, "notes_on_the_results": {"cautions": ["In cell 1, some interpolated modes away from Γ are imaginary, and are left out."]}}, "thermopower": {"method": "The same Kubo–Greenwood sums, in r²SCAN without spin, by our plane-wave PAW DFT code.", "known_error": "It isn't converged in the mesh or the broadening, and halving or doubling that flipped its sign in about a third of 270 alloys. In three papers' nine glasses, eight of them based on Ca or Ga, its sign was right, and its root-mean-square error was 4 µV/K, against 6 for guessing zero. It didn't follow their changes with composition.", "at_300_k_microvolt_per_k": 3.3, "its_standard_error_over_the_cells": 3.0, "at_other_broadenings_microvolt_per_k": {"0.05 eV": 1.9, "0.2 eV": 1.9}}, "density_of_states": {"method": "Our sums over the same levels, in r²SCAN without spin, by our plane-wave PAW DFT code, each broadened by exp(−x²/s²) with s = 0.15 eV, and counting both spins.", "known_error": "It wasn't checked against measurements. A measured Sommerfeld coefficient is larger than the bare one, by the electrons' coupling to vibrations and spins.", "at_the_fermi_level_per_ev_and_atom": 0.4, "bare_sommerfeld_coefficient_mj_per_k2_and_mole_of_atoms": 0.95, "by_depth_below_the_fermi_level_per_ev_and_atom": {"0.5 eV": 0.39, "1 eV": 0.4, "1.5 eV": 0.39, "2 eV": 0.38, "2.5 eV": 0.4, "3 eV": 0.38, "3.5 eV": 0.34, "4 eV": 0.35, "4.5 eV": 0.3, "5 eV": 0.29, "5.5 eV": 0.28, "6 eV": 0.25, "6.5 eV": 0.24, "7 eV": 0.23, "7.5 eV": 0.23, "8 eV": 0.19}}, "thermodynamics": {"method": "Our harmonic sums over the modes of cells 1 and 2, in r²SCAN without spin, by our plane-wave PAW DFT code, at constant volume and with no part for electrons or spins.", "known_error": "They weren't checked against measurements. They leave out anharmonicity, expansion, the glass transition and the configurational entropy.", "heat_capacity_j_per_g_k": {"100 K": 0.383, "150 K": 0.529, "200 K": 0.609, "250 K": 0.654, "300 K": 0.681, "400 K": 0.71, "500 K": 0.725, "600 K": 0.733}, "vibrational_entropy_at_300_k_j_per_k_and_mole_of_atoms": 28.7, "zero_point_energy_mev_per_atom": 39.5}, "run_times": ["r²SCAN ground state and Kubo–Greenwood sums in our DFT code, 6 runs (100 atoms): 58 to 80 s each on 16 vCPUs (AMD EPYC).", "r²SCAN relaxation, perturbation theory and Allen–Feldman sums in our DFT code, 2 runs (100 atoms): 313 to 335 s each on 16 vCPUs (AMD EPYC)."]}